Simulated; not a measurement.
{"formula": "La2MgPd4Ga3", "space_group": "P-4m2", "property": "plasma frequency and Fermi velocity", "method": {"name": "r²SCAN", "program": "The DFT code and BoltzTraP2 26.3.1", "known_error": "In our tests on 28 metals, its plasma frequencies missed the measured ones by 13% in the median and were mostly too high, most of all in the magnets Fe and FeSn, at 1.7 and 2.6 times the measured."}, "notes": ["BoltzTraP2 interpolated the bands from 660 irreducible k-points. The sums over the Fermi surface are at 300 K, without spin–orbit coupling. The plasma frequency is Drude's, unscreened. All electrons are taken to have one mean free path λ, which isn't calculated. Correlations that make electrons heavier are left out."], "structure": {"cell": {"a": 4.338, "c": 10.632}, "sites": [["La", "2g", 0, 0.5, 0.2593], ["Mg", "1a", 0, 0, 0], ["Pd", "1c", 0.5, 0.5, 0.5], ["Pd", "1d", 0, 0, 0.5], ["Pd", "2g", 0, 0.5, 0.8602], ["Ga", "1b", 0.5, 0.5, 0], ["Ga", "2g", 0, 0.5, 0.6218]], "relaxed_in": "r²SCAN", "starting_structure": "a calculated one from the Alexandria database"}, "values": {"plasma_frequency_eV": 4.39, "rms_fermi_velocity_1e5_m_per_s": 4.87, "resistivity_times_mean_free_path_1e-16_ohm_m2": 13.1, "lowest_plasma_frequency_eV": 3.56, "highest_plasma_frequency_eV": 4.75, "resistivity_times_mean_free_path_along_best_axis_1e-16_ohm_m2": 10.8, "resistivity_times_mean_free_path_along_worst_axis_1e-16_ohm_m2": 23.1}, "ground_state": {"method": "r²SCAN", "program": "dft", "energy_above_hull_meV_per_atom": 22, "magnetic_order": "none"}, "notes_on_the_results": {"notes": ["The plasma frequency is 4.75 eV in the ab plane and 3.56 along c, with a root mean square of 4.39. On their own k-mesh, these sums have 0.62 states per eV and atom at the Fermi level.", "The resistivity times λ is 10.8 × 10⁻¹⁶ Ω m² in the ab plane and 23.1 along c, with a harmonic mean of 13.1."]}, "run_times": {"this_property": ["r²SCAN single point with band energies (10 atoms, 256 k-points, bands at 50 k-points): 30 s on 4 vCPUs (AMD EPYC).", "r²SCAN single point with band energies, 6 runs (10 atoms, 256 k-points): from 16 s (bands at 252 k-points) to 35 s (bands at 320 k-points) on 16 vCPUs (AMD EPYC), summing to 2.8 min.", "BoltzTraP2, band interpolation and Boltzmann transport, 4 runs (10 atoms, 10 bands): from 5 s (50 irreducible k-points) to 7 s (660 irreducible k-points) on 4 vCPUs (Intel Xeon), summing to 23 s.", "Together these used 48 vCPU-minutes."]}}